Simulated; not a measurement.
{"formula": "CaMg2P2", "space_group": "P-3m1", "property": "spin–orbit splittings at the band edges", "method": {"name": "r²SCAN with spin–orbit coupling", "program": "dft", "known_error": "In our tests on 11 semiconductors with no atom heavier than tellurium, r²SCAN's split-off energies were typically 5% under the measured ones (in Carrier and Wei, arXiv:cond-mat/0403409), while its gaps are usually too narrow, and its spin splittings have had only one test against measurement (Sakano et al., arXiv:1205.3005)."}, "notes": ["The bands, and so the gap, were made self-consistent with spin–orbit coupling, with no atom moved.", "The crystal has an inversion, which with time reversal keeps every level twofold, so no band's spins are split.", "The remaining notes are on the crystal's structure and ground state.", "The gap in r²SCAN is typically 20 to 30% too narrow, by our tests."], "structure": {"cell": {"a": 4.231, "c": 6.948}, "sites": [["Ca", "1a", 0, 0, 0], ["Mg", "2d", "1/3", "2/3", 0.3651], ["P", "2d", "1/3", "2/3", 0.7463]], "relaxed_in": "r²SCAN", "starting_structure": "a calculated one, made by putting other elements into a structure from the Materials Project or the Crystallography Open Database and relaxing it with the learned potential PET-OMat"}, "values": {"r²SCAN_gap_without_the_coupling_eV": 1.76, "r²SCAN_gap_with_the_coupling_eV": 1.76, "valence_top_at": "Γ", "conduction_bottom_at": "M", "valence_spin_splitting_meV": 0, "valence_spin_splitting_coefficient_α_eV_Å": 0, "conduction_spin_splitting_meV": 0, "conduction_spin_splitting_coefficient_α_eV_Å": 0}, "ground_state": {"method": "r²SCAN", "program": "dft", "energy_above_hull_meV_per_atom": 0, "magnetic_order": "none"}, "notes_on_the_results": {"notes": ["Without the coupling, the valence edge at Γ has three levels within 141 meV. With it, the second pair of levels there lies 126 meV lower than the first, and the third 167 meV lower. The closest fit to one threefold level has a split-off energy of 55 meV. That doesn't count as a value, since unrelated levels can fit an energy so far under their spread by chance.", "Without the coupling, the conduction edge isn't a threefold level that lies clear of the other bands, so it gets no split-off energy."]}, "run_times": {"this_property": ["r²SCAN+SOC single point with band energies (5 atoms, 144 k-points, with a search for the band edges over many further k-points): 6 s on 16 vCPUs (AMD EPYC)."]}}